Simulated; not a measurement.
{"formula": "Ba3PbBr4F4", "space_group": "P4mm", "property": "band gap", "method": {"name": "HSE06, without phonons or spin–orbit coupling, but for the values that name the coupling", "program": "dft", "known_error": "In our tests on ten halides of Tl or Pb, HSE06 without spin–orbit coupling missed the measured gap by 0.3 eV on average, either way."}, "notes": ["HSE06's band edges were sought on its k-mesh, at points where the ground state's bands lie at or near their edges, and where its own levels pointed to a narrower gap. So a place that symmetry doesn't fix is usually taken from those bands, and is only rough.", "The change that spin–orbit coupling makes to the gap is from HSE06 made self-consistent with it.", "In our tests on five halides of Tl or Pb, HSE06's gap with the coupling was 0.4 to 1.0 eV narrower than the measured one.", "Coordinates of k are in the reciprocal axes of the conventional cell."], "structure": {"cell": {"a": 4.427, "c": 14.775}, "sites": [["Ba", "1a", 0, 0, 0], ["Ba", "1a", 0, 0, 0.4895], ["Ba", "1b", 0.5, 0.5, 0.6861], ["Pb", "1b", 0.5, 0.5, 0.1873], ["Br", "1a", 0, 0, 0.26], ["Br", "1a", 0, 0, 0.7673], ["Br", "1b", 0.5, 0.5, 0.4073], ["Br", "1b", 0.5, 0.5, 0.9184], ["F", "2c", 0.5, 0, 0.0966], ["F", "2c", 0.5, 0, 0.5875]], "relaxed_in": "r²SCAN+rVV10", "starting_structure": "a calculated one, made by putting other elements into a structure from the Materials Project or the Crystallography Open Database and relaxing it with the learned potential PET-OMat"}, "values": {"band_gap_eV": 4.88, "gap_type": "indirect", "valence_top_at": "near k = (0.17, 0, 0.5)", "conduction_bottom_at": "Z", "least_direct_gap_eV": 4.96, "least_direct_gap_at": "Z", "band_gap_with_spin_orbit_eV": 4.23, "least_direct_gap_with_spin_orbit_eV": 4.38}, "ground_state": {"method": "r²SCAN+rVV10", "program": "dft", "energy_above_hull_meV_per_atom": 10, "band_gap_eV": 4.25, "band_gap_with_spin_orbit_eV": 3.61, "magnetic_order": "none"}, "notes_on_the_results": {"notes": ["At their nearest, the two edges' k-points lie 0.24 Å⁻¹ apart."]}, "run_times": {"this_property": ["HSE06 single point with band energies, 2 runs (12 atoms): 17 s (18 k-points, bands at 7 k-points) and 17 s (16 k-points, bands at 3 k-points) on 16 vCPUs (Intel Xeon).", "HSE06+SOC single point with band energies (12 atoms, 16 k-points, bands at 3 k-points): 2.5 min on 16 vCPUs (Intel Xeon).", "Together these used 50 vCPU-minutes."]}}